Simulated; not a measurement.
{"formula": "LaGaO3", "space_group": "I4/mcm", "property": "band gap under pressure", "method": {"name": "r²SCAN, from cells of slightly less and more volume with the shape and atoms relaxed, at 0 K", "program": "dft", "known_error": "In our tests of r²SCAN on nine mostly stiff crystals without moments, the gap's dE/d ln V was on average 1.0 eV from the measured one and its dE/dP 7 meV per GPa, though a soft crystal's error per GPa can be many times that."}, "notes": ["The remaining notes are on the crystal's structure and ground state.", "The gap in r²SCAN is typically 20 to 30% too narrow, by our tests."], "caution": "Some of these results are doubtful; see the notes after them.", "structure": {"cell": {"a": 5.471, "c": 7.847}, "sites": [["La", "4b", 0, 0.5, 0.25], ["Ga", "4c", 0, 0, 0], ["O", "4a", 0, 0, 0.25], ["O", "8h", 0.1996, 0.6996, 0]], "relaxed_in": "r²SCAN", "starting_structure": "a calculated one from the Open Quantum Materials Database"}, "values": {"gap_slope_with_pressure_meV_per_GPa": -1.1, "gap_slope_with_log_volume_eV": 0.21, "least_direct_gap_slope_with_log_volume_eV": 0.79, "hydrostatic_bulk_modulus_GPa": 192}, "measured": ["Measured on LaGaO3 (Pnma): bulk modulus 172 GPa (isothermal equation of state from diffraction to 2.2 GPa).", "Measured on LaGaO3 (Pnma): bulk modulus 165 GPa (second-order Birch-Murnaghan fit to published V-P data)."], "ground_state": {"method": "r²SCAN", "program": "dft", "energy_above_hull_meV_per_atom": 6, "band_gap_eV": 3.98, "magnetic_order": "none"}, "notes_on_the_results": {"notes": ["With 2% less and more volume (steps of 0.02 in ln V), and the shape and atoms relaxed, the pressure changes by +4.02 and −3.67 GPa, which is a bulk modulus of 192 GPa. Each 1% of volume changes a by 0.37% and c by 0.26%.", "The r²SCAN gap changes by −5 meV when squeezed and by +4 meV when stretched, so dE/d ln V is 0.21 eV and dE/dP is −1.1 meV per GPa.", "The least direct gap changes by −17 meV when squeezed and by +15 meV when stretched, so its dE/d ln V is 0.79 eV and its dE/dP is −4.1 meV per GPa.", "A small strain leads to a lower energy, so the structure may be unstable, and these results are for it with its symmetry kept.", "A slope of under 1 eV in the volume is within the method's error, so even its sign is unsure.", "The remaining notes are on the crystal's structure and ground state.", "The crystal lies 6 meV per atom above another structure of this formula, a measured one (COD 1526869) in space group Pnma."]}, "run_times": {"this_property": ["r²SCAN relaxation in a fixed cell, 5 runs (10 atoms, 7×7×7 k-mesh): from 16 s (1 step) to 29 s (3 steps) on 4 vCPUs (AMD EPYC), summing to 1.9 min.", "r²SCAN single point with band energies, 3 runs (10 atoms, 75 k-points): from 11 s (bands at 43 k-points) to 12 s (bands at 30 k-points) on 4 vCPUs (AMD EPYC), summing to 34 s.", "Together these used 9.8 vCPU-minutes."]}}